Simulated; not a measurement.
{"formula": "Ho6CoTe2", "space_group": "P-62m", "property": "orbital make-up of the electronic states", "method": {"name": "r²SCAN+rVV10, with Löwdin's projections of the states", "program": "our DFT code", "known_error": "In our tests on 61 crystals, our DFT code and VASP agreed within 0.05 eV on a centre and 1 point on a share nine times in ten, but another choice of orbitals often changes a share by 10 to 60% of itself, and typically moves a centre by 0.1 eV, or by 0.3 for an early metal's d and 0.7 for a metal's p."}, "notes": ["Our DFT code projects the states on free atoms' orbitals, made orthogonal by Löwdin's method, and our own script averages over energy, so counts and shares are approximate.", "A shell's centre is the mean energy of the middle 80% of its filled states, over all its element's atoms, and its marks are the means around their 10% and 90% points. Its count includes its share of the bonds, so a formally empty shell has one too.", "Energies are from the Fermi level, and states are counted down to −12 eV, or −17 for Ho 5d, Te 5s and Te 5p. A shell may have gaps between its marks, so its centre is a mean and needn't be a level. Weight in a distant band can pull a mark far out, and the centre too.", "Densities of states are of both spins, and are converged to about 5%, except beside narrow peaks and in dips. Those at the Fermi level are averaged over about 0.1 eV, so beside a steep edge they take in its tail.", "The rest of the states lies in shells that aren't named, such as most elements' outer s, or in no orbital, as between the atoms. Most metals' empty p shells aren't projected on, so their neighbours' counts and shares take in part of that weight.", "The d shell of Ho is wide enough to take in part of the neighbours' states, so its weight in the filled states and at the Fermi level can be too high.", "These states are calculated without spin–orbit coupling, which would split Te 5p.", "The remaining notes are on the crystal's structure and ground state.", "Ho is calculated as trivalent, with its 4f electrons held in the core, so their moment and levels are left out. Its PAW file is pslibrary's, regenerated with an added f projector that was set by agreement with VASP.", "The ground state's values with spin–orbit coupling are our DFT code's without it, plus the changes that VASP finds in r²SCAN, since our DFT code can't add it with our PAW files that hold 4f electrons in the core.", "r²SCAN+rVV10 can give a metal moments that are too large, or that the real one lacks, and can choose the wrong order."], "caution": "The crystal's structure or ground state is in some doubt; see the notes after the results.", "structure": {"cell": {"a": 8.214, "c": 3.91}, "sites": [["Ho", "3f", 0.3986, 0, 0], ["Ho", "3g", 0.7652, 0, 0.5], ["Co", "1a", 0, 0, 0], ["Te", "2d", "1/3", "2/3", 0.5]], "relaxed_in": "r²SCAN+rVV10", "starting_structure": "a calculated one from the Materials Project"}, "values": {"filled_shells": {"Ho 5d": {"electrons_per_atom": 2.2, "centre_eV": -1.77, "lower_mark_eV": -5.6, "upper_mark_eV": -0.2}, "Co 3d": {"electrons_per_atom": 7.9, "centre_eV": -1.83, "lower_mark_eV": -2.4, "upper_mark_eV": -0.8}, "Te 5s": {"electrons_per_atom": 1.6, "centre_eV": -12.66, "lower_mark_eV": -13.0, "upper_mark_eV": -11.4}, "Te 5p": {"electrons_per_atom": 4.3, "centre_eV": -4.5, "lower_mark_eV": -5.6, "upper_mark_eV": -2.5}}, "states_at_the_fermi_level_per_eV_per_atom": 0.82, "mean_states_per_eV_per_atom_in_ranges_from_the_fermi_level": {"−1.5 to 0 eV": 0.88, "−0.3 to 0 eV": 0.9, "0 to 0.3 eV": 0.87, "0 to 1.5 eV": 0.78}, "shares_at_the_fermi_level_percent": {"Ho 5d": 76, "Co 3d": 11, "Te 5p": 2, "the rest": 11}, "states_at_the_fermi_level_per_eV_per_atom_of_its_element": {"Ho 5d": 0.94, "Co 3d": 0.82, "Te 5s": 0.008, "Te 5p": 0.061}}, "ground_state": {"method": "r²SCAN+rVV10", "program": "our DFT code", "energy_above_hull_meV_per_atom": null, "magnetic_order_without_4f_moments": "ferromagnetic", "kind_of_order_is_decided_in_this_method": false}, "notes_on_the_results": {"notes": ["Within 1.5 eV of the Fermi level the density of states, per eV and atom and averaged over about 0.1 eV, is highest (1.44) at −1.40 eV. It stays above half of that from −1.78 to −1.23 eV. Within 1.5 eV of the Fermi level it is lowest (0.57) at +1.05 eV.", "The remaining notes are on the crystal's structure and ground state.", "The magnetic order is undecided, since the lowest states are too close to rank with confidence.", "Its lanthanide's own metal may have a lower magnetic order or stacking than we have counted, which could raise the energy above the hull slightly."]}, "run_times": {"this_property": ["Our DFT code, r²SCAN+rVV10 single point with density of states (9 atoms, 225 k-points, 1,377-point k-mesh for the density of states, spin-polarised): 78 s on 16 vCPUs (AMD EPYC)."]}}